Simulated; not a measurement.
{"formula": "La5CoAu2N", "space_group": "Cmc2_1", "property": "Bader charges", "method": {"name": "r²SCAN, with Bader's analysis of the density", "program": "our DFT code", "known_error": "In our tests on over 100 crystals, our DFT code's and VASP's mean charges of an element differed by 0.01 e in the median, and by about 0.3 e at most, in perchlorates, where our DFT code's match a calculation with all the electrons."}, "notes": ["Sites are numbered by element in the order of the structure's list, and are given only where an element's atoms differ by 0.05 e or more.", "A Bader charge is not an oxidation state: in a salt it's usually smaller, and in an alloy it also counts how the atoms share the space.", "Our own script averages the atoms' charges, and gives any maximum of the density on a bond between two like atoms of a non-metal or metalloid to those atoms.", "Electrons between the atoms, as in an electride, count as an atom's unless the density has a maximum there.", "The values leave out spin–orbit coupling."], "structure": {"cell": {"a": 4.082, "b": 17.867, "c": 13.473}, "sites": [["La", "4a", 0, 0.0032, 0], ["La", "4a", 0, 0.1517, 0.225], ["La", "4a", 0, 0.1864, 0.6014], ["La", "4a", 0, 0.2179, 0.8888], ["La", "4a", 0, 0.4562, 0.2376], ["Co", "4a", 0, 0.2859, 0.2461], ["Au", "4a", 0, 0.367, 0.5363], ["Au", "4a", 0, 0.392, 0.902], ["N", "4a", 0, 0.0547, 0.6505]], "relaxed_in": "r²SCAN", "starting_structure": "a calculated one from the Alexandria database"}, "values": {"mean_charges_e": {"La": 1.33, "Co": -1.43, "Au": -1.74, "N": -1.74}, "charges_of_unlike_sites_e": {"La1": 1.47, "La2": 1.17, "La3": 1.33, "La4": 1.15, "La5": 1.52}, "mean_basin_volumes_Å3": {"La": 25.7, "Co": 24.3, "Au": 37.9, "N": 17.0}}, "ground_state": {"method": "r²SCAN", "program": "our DFT code", "energy_above_hull_meV_per_atom": 70, "magnetic_order": "none"}, "run_times": {"this_property": ["Our DFT code, r²SCAN single point with Bader charges (18 atoms, 180 k-points): 95 s on 16 vCPUs (Intel Xeon)."]}}